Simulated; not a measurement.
{"subject": "3C-SiC with Tl on 3.12% of the C sites (1.5×10²¹ cm⁻³)", "series": ["Dopants on 3.12% of the C sites of 3C-SiC (1.5×10²¹ cm⁻³)", "Tl on C in 3C-SiC"], "host": {"name": "3C-SiC", "space_group": "F-43m", "conventional_vectors_ang": {"a": [4.357, 0.0, 0.0], "b": [0.0, 0.0, 4.357], "c": [0.0, -4.357, 0.0]}, "about": "Its lattice was relaxed beforehand in our DFT code, with r²SCAN.", "conduction_edge_at": "X", "valence_edge_at": "Γ"}, "cell": {"about": "One neutral dopant in a periodic cell with the undoped lattice, so the dopants form an ordered array, all of them substitutional, with no pairs, clusters or compensating defects. It doesn't show whether so much can be dissolved, or how much of it would be active in a real sample. In particular, one neutral dopant can't form a negative DX centre by taking another's electron.", "formula": "Si32C31Tl", "nearest_dopants_apart_ang": 8.7, "vectors_ang": [[8.713, 0.0, 0.0], [0.0, 8.713, 0.0], [0.0, 0.0, 8.713]]}, "structure": {"method": "r²SCAN in VASP 6.6.1 (our patched build), on a k-mesh of 3×3×3, through Γ, with our own optimiser. PBEsol first relaxed 6 starts with no symmetry in a cell of 64 atoms: the dopant on its site, with its neighbours moved out or in, with a bond broken in either of two ways, and shaken. r²SCAN then relaxed the lowest few there, each with the symmetry that it nearly had, and the best once more with no symmetry and a bond stretched. A form with less symmetry is taken only if it's lower by about 0.03 eV. In r²SCAN, a dopant whose valence differs from the replaced atom's began with a moment, and unless one is given lost it, or was lower without it. A hybrid's own relaxation, which wasn't run, might trap a carrier that this leaves free.", "site": "C site, beside 4 Si", "point_group": "-43m", "keeps_the_site's_symmetry": true, "dopant's_move_ang": 0.0, "bonds_ang": ["Si 2.299", "Si 2.299", "Si 2.299", "Si 2.299"], "moment_bohr_magnetons": 1.05, "the_replaced_atom's_bonds_ang": ["Si 1.887", "Si 1.887", "Si 1.887", "Si 1.887"], "atoms_near_the_dopant_ang": ["Tl 0.000 0.000 0.000", "Si -1.327 1.327 1.327", "Si -1.327 -1.327 -1.327", "Si 1.327 1.327 -1.327", "Si 1.327 -1.327 1.327", "C 0.007 2.248 2.248", "C -0.007 2.248 -2.248", "C -0.007 -2.248 2.248", "C 0.007 -2.248 -2.248", "C 2.248 0.007 2.248", "C 2.248 -0.007 -2.248", "C 2.248 2.248 0.007", "C 2.248 -2.248 -0.007", "C -2.248 -0.007 2.248", "C -2.248 0.007 -2.248", "C -2.248 2.248 -0.007", "C -2.248 -2.248 0.007", "Si -1.094 1.094 -3.278", "Si -1.094 3.278 -1.094", "Si -1.094 -3.278 1.094", "Si -1.094 -1.094 3.278", "Si 1.094 1.094 3.278", "Si 1.094 3.278 1.094", "Si 1.094 -3.278 -1.094", "Si 1.094 -1.094 -3.278", "Si 3.278 1.094 1.094", "Si 3.278 -1.094 -1.094", "Si -3.278 1.094 -1.094", "Si -3.278 -1.094 1.094"]}, "lattice_strain": {"method": "r²SCAN in VASP 6.6.1 (our patched build): the doped cell's stress, less the undoped cell's and corrected for the plane waves' cutoff and the forces left on its atoms, over the host's stiffness. This is the strain that would free the cell, to first order, averaged over the dopant's orientations. It includes the free carriers' own effect. The bands below are at the undoped lattice, and the gap's further change is the undoped host's under this strain, in r²SCAN.", "known_error": "Against measured lattices, for 17 dopants in Si, Ge, diamond, GaAs, GaSb and two oxides, the median error in the strain over the dopants' density was 0.25 Å³, or 9%, with every sign right, which passed our check. In those oxides, Nb's in SrTiO₃ was 1% too large, and Sn's in In₂O₃ 37% too small. It has no layered host.", "mean_linear_strain_percent": 1.163, "linear_strain_over_the_dopants'_density_ang3": 7.69, "gap's_further_change_eV": 0.023}, "bands": {"method": "Each method is a self-consistent run in VASP 6.6.1 (our patched build) on the structure above, with a Gaussian smearing of 0.08 eV and no spin–orbit coupling. Our own script unfolds its orbitals by projecting them on the host's Bloch states. A doped cell's band edge is where most of the weight of the host's edge state has gone, so the dopant's own states may lie in the gap beyond it. Where the dopant splits degenerate states, an edge or valley is the mean of those that fold onto one k-point of the cell. Changes are from the same cell with no dopant, and an edge's own shift is against the mean potential at the cores of the host's atoms beyond the dopant's neighbours. A share on an atom is that of the weight within all the atoms' spheres. Carriers count as free where over half of their orbital (or 35%, if that gives a whole number of them) lies on the host's few states nearest the edge, or nearly all on its nearest dozen, and the edge itself holds some. Two filled orbitals that share one such state evenly count as one. The plane waves reach 430 eV, with the PAW files C_GW, Si_GW and Tl_d_GW. Levels are from the doped cell's valence edge, and their ranges are over the k-points that were run. The dopant's own are the states with over a quarter of their weight on it, within the energies that were looked at. For these levels, an edge that isn't well defined is taken as the undoped cell's, aligned by the potential at the cores, or, in a cell with no free carriers or partly filled band, as its lowest empty level, if that is higher.", "known_error": "Which of a dopant's carriers are bound, and its own levels, weren't checked against measurements, and one dopant in a cell can't be a mixture of charge states. Mo on 6.25% of In₂O₃'s In sites has no free electrons here in HSE06, though measured Mo-doped films have 2 to 5×10²⁰ cm⁻³. In our tests on F in ZnO and Al in Si, a cutoff of 620 eV with finer grids moved the meta-GGAs' change of gap, Fermi level and mass by at most 1%. For Al in 54 atoms of Si, a finer k-mesh moved HSE06's by 3%, 1% and under 1%. The array's shape matters. For 147 dopants in two shapes of cell, scaled to one concentration, r²SCAN's change of gap differed by a median of 0.012 eV (28% of it), and for one in ten by over 0.04 eV, or more than its own size.", "HSE06, a screened hybrid": {"k_mesh": "2×2×2, shifted off Γ", "spin": "It was started with a moment, and the array's moments are all parallel. An edge's level is the two spins' mean.", "outcome": "It gives no free carriers to the host's bands. The Fermi level lies in a partly filled band of the dopant's own making.", "moment_bohr_magnetons": {"cell": 1.0, "in_the_dopant's_sphere": 0.22, "in_its_neighbours'": 0.19}, "undoped_gap_eV": 2.223, "conduction_edge": {"note": "It isn't well defined, since the dopant spreads its weight over levels that lie well apart.", "split_in_the_minority_spin_between": [{"shift_eV": -0.371, "weight_percent": 30}, {"shift_eV": 0.216, "weight_percent": 63}]}, "valence_edge": {"shift_eV": -0.284, "weight_kept_percent": 81, "on_the_dopant_percent": 1.5, "split_in_the_majority_spin_between": [{"shift_eV": -0.297, "weight_percent": 81}, {"shift_eV": 1.774, "weight_percent": 14}], "minority_spin_over_majority_eV": 0.024}, "valence_band_at_the_level_that_one_hole_for_each_dopant_would_reach": {"slope_over_the_undoped_band's": 0.94, "at_each_pair_of_k_points": [0.94, 0.98, 0.94, 0.9], "with_only_the_seven_nearest_put_down_to_the_array": 0.91, "with_the_array's_own_slowing": 0.79, "weight_kept_percent": 69, "on_the_dopant_percent": 0.8, "mostly_in_its_shell": "p", "on_the_replaced_atom_when_undoped_percent": 2.3}, "impurity_bands_in_the_gap": [{"spin": "majority", "range_at_its_few_k_points_eV": [1.32, 2.06], "on_the_dopant_percent": 32, "on_its_neighbours_percent": 27, "can_hold_electrons": 1}, {"spin": "minority", "range_at_its_few_k_points_eV": [1.74, 2.14], "on_the_dopant_percent": 31, "on_its_neighbours_percent": 27, "can_hold_electrons": 1}, {"spin": "majority", "range_at_its_few_k_points_eV": [1.7, 2.06], "on_the_dopant_percent": 30, "on_its_neighbours_percent": 24, "can_hold_electrons": 2}, {"spin": "minority", "range_at_its_few_k_points_eV": [2.12, 2.53], "on_the_dopant_percent": 31, "on_its_neighbours_percent": 26, "can_hold_electrons": 2}], "energies_looked_at_eV": [-0.9, 6.0], "notes": ["Its k-mesh is too coarse to give a wide band's mean level or filling, and may part one such band into several entries."]}, "r²SCAN, a meta-GGA": {"k_mesh": "6×6×6, shifted off Γ", "spin": "It was started with a moment, and the array's moments are all parallel. An edge's level is the two spins' mean.", "outcome": "It gives no free carriers to the host's bands. The Fermi level lies in a partly filled band of the dopant's own making.", "moment_bohr_magnetons": {"cell": 1.05, "in_the_dopant's_sphere": 0.22, "in_its_neighbours'": 0.19}, "undoped_gap_eV": 1.72, "conduction_edge": {"note": "It isn't well defined, since the dopant spreads its weight over levels that lie well apart.", "split_in_the_majority_spin_between": [{"shift_eV": -0.38, "weight_percent": 30}, {"shift_eV": 0.21, "weight_percent": 63}]}, "valence_edge": {"shift_eV": -0.279, "weight_kept_percent": 80, "on_the_dopant_percent": 1.7, "split_in_the_majority_spin_between": [{"shift_eV": -0.291, "weight_percent": 80}, {"shift_eV": 1.637, "weight_percent": 15}], "minority_spin_over_majority_eV": 0.023}, "valence_band_at_the_level_that_one_hole_for_each_dopant_would_reach": {"slope_over_the_undoped_band's": 0.94, "at_each_pair_of_k_points": [0.94, 0.98, 0.94, 0.9], "with_only_the_seven_nearest_put_down_to_the_array": 0.9, "with_the_array's_own_slowing": 0.78, "weight_kept_percent": 68, "on_the_dopant_percent": 0.9, "mostly_in_its_shell": "p", "on_the_replaced_atom_when_undoped_percent": 2.3}, "impurity_bands_in_the_gap": [{"spin": "majority", "mean_eV": 1.34, "range_eV": [1.19, 1.68], "filled_percent": 100, "on_the_dopant_percent": 30, "on_its_neighbours_percent": 25, "can_hold_electrons": 1}, {"spin": "minority", "mean_eV": 1.62, "range_eV": [1.48, 1.97], "filled_percent": 98, "on_the_dopant_percent": 29, "on_its_neighbours_percent": 26, "can_hold_electrons": 1}, {"spin": "majority", "mean_eV": 1.68, "range_eV": [1.54, 1.92], "filled_percent": 100, "on_the_dopant_percent": 30, "on_its_neighbours_percent": 24, "can_hold_electrons": 2}, {"spin": "minority", "mean_eV": 1.94, "range_eV": [1.84, 2.22], "filled_percent": 63, "on_the_dopant_percent": 30, "on_its_neighbours_percent": 25, "can_hold_electrons": 1}], "dopant's_own_levels": [{"shell": "p", "lies": "in the gap", "spin": "majority", "mean_eV": 1.57, "range_eV": [1.19, 1.87], "filled_percent": 100, "on_the_dopant_percent": 30}, {"shell": "p", "lies": "in the gap", "spin": "minority", "mean_eV": 1.86, "range_eV": [1.48, 2.17], "filled_percent": 65, "on_the_dopant_percent": 30}], "energies_looked_at_eV": [-1.0, 5.5]}, "TASK, a meta-GGA made for band gaps": {"k_mesh": "6×6×6, shifted off Γ", "spin": "It was started with a moment, and the array's moments are all parallel. An edge's level is the two spins' mean.", "outcome": "It gives no free carriers to the host's bands. The Fermi level lies in a partly filled band of the dopant's own making.", "moment_bohr_magnetons": {"cell": 1.05, "in_the_dopant's_sphere": 0.24, "in_its_neighbours'": 0.2}, "undoped_gap_eV": 1.99, "conduction_edge": {"note": "It isn't well defined, since the dopant spreads its weight over levels that lie well apart.", "split_in_the_minority_spin_between": [{"shift_eV": -0.456, "weight_percent": 30}, {"shift_eV": 0.24, "weight_percent": 63}]}, "valence_edge": {"shift_eV": -0.286, "weight_kept_percent": 80, "on_the_dopant_percent": 1.7, "split_in_the_majority_spin_between": [{"shift_eV": -0.301, "weight_percent": 80}, {"shift_eV": 1.771, "weight_percent": 15}], "minority_spin_over_majority_eV": 0.03}, "valence_band_at_the_level_that_one_hole_for_each_dopant_would_reach": {"slope_over_the_undoped_band's": 0.93, "at_each_pair_of_k_points": [0.94, 0.98, 0.93, 0.9], "with_only_the_seven_nearest_put_down_to_the_array": 0.9, "with_the_array's_own_slowing": 0.78, "weight_kept_percent": 68, "on_the_dopant_percent": 0.9, "mostly_in_its_shell": "p", "on_the_replaced_atom_when_undoped_percent": 2.3}, "impurity_bands_in_the_gap": [{"spin": "majority", "mean_eV": 1.47, "range_eV": [1.31, 1.81], "filled_percent": 100, "on_the_dopant_percent": 31, "on_its_neighbours_percent": 25, "can_hold_electrons": 1}, {"spin": "minority", "mean_eV": 1.76, "range_eV": [1.62, 2.12], "filled_percent": 98, "on_the_dopant_percent": 30, "on_its_neighbours_percent": 25, "can_hold_electrons": 1}, {"spin": "majority", "mean_eV": 1.81, "range_eV": [1.67, 2.06], "filled_percent": 100, "on_the_dopant_percent": 31, "on_its_neighbours_percent": 23, "can_hold_electrons": 2}, {"spin": "minority", "mean_eV": 2.13, "range_eV": [1.99, 2.39], "filled_percent": 50, "on_the_dopant_percent": 32, "on_its_neighbours_percent": 24, "can_hold_electrons": 2}], "dopant's_own_levels": [{"shell": "p", "lies": "in the gap", "spin": "majority", "mean_eV": 1.7, "range_eV": [1.31, 2.01], "filled_percent": 100, "on_the_dopant_percent": 31}, {"shell": "p", "lies": "in the gap", "spin": "minority", "mean_eV": 2.01, "range_eV": [1.62, 2.33], "filled_percent": 65, "on_the_dopant_percent": 32}], "energies_looked_at_eV": [-0.9, 5.8]}, "LAK, a meta-GGA made for gaps and bonding": {"k_mesh": "6×6×6, shifted off Γ", "spin": "It was started with a moment, and the array's moments are all parallel. An edge's level is the two spins' mean.", "outcome": "It gives no free carriers to the host's bands. The Fermi level lies in a partly filled band of the dopant's own making.", "moment_bohr_magnetons": {"cell": 1.05, "in_the_dopant's_sphere": 0.25, "in_its_neighbours'": 0.18}, "undoped_gap_eV": 2.134, "conduction_edge": {"note": "It isn't well defined, since the dopant spreads its weight over levels that lie well apart.", "split_in_the_minority_spin_between": [{"shift_eV": -0.505, "weight_percent": 30}, {"shift_eV": 0.211, "weight_percent": 63}]}, "valence_edge": {"shift_eV": -0.274, "weight_kept_percent": 80, "on_the_dopant_percent": 1.6, "split_in_the_majority_spin_between": [{"shift_eV": -0.288, "weight_percent": 80}, {"shift_eV": 1.719, "weight_percent": 15}], "minority_spin_over_majority_eV": 0.029}, "valence_band_at_the_level_that_one_hole_for_each_dopant_would_reach": {"slope_over_the_undoped_band's": 0.93, "at_each_pair_of_k_points": [0.93, 0.98, 0.93, 0.9], "with_only_the_seven_nearest_put_down_to_the_array": 0.9, "with_the_array's_own_slowing": 0.78, "weight_kept_percent": 69, "on_the_dopant_percent": 0.8, "mostly_in_its_shell": "p", "on_the_replaced_atom_when_undoped_percent": 2.3}, "impurity_bands_in_the_gap": [{"spin": "majority", "mean_eV": 1.45, "range_eV": [1.3, 1.89], "filled_percent": 100, "on_the_dopant_percent": 31, "on_its_neighbours_percent": 26, "can_hold_electrons": 1}, {"spin": "majority", "mean_eV": 1.77, "range_eV": [1.64, 1.99], "filled_percent": 100, "on_the_dopant_percent": 31, "on_its_neighbours_percent": 25, "can_hold_electrons": 2}, {"spin": "minority", "mean_eV": 1.8, "range_eV": [1.67, 2.13], "filled_percent": 99, "on_the_dopant_percent": 29, "on_its_neighbours_percent": 27, "can_hold_electrons": 1}, {"spin": "minority", "mean_eV": 2.15, "range_eV": [2.02, 2.4], "filled_percent": 50, "on_the_dopant_percent": 31, "on_its_neighbours_percent": 26, "can_hold_electrons": 2}], "dopant's_own_levels": [{"shell": "p", "lies": "in the gap", "spin": "majority", "mean_eV": 1.66, "range_eV": [1.3, 1.95], "filled_percent": 100, "on_the_dopant_percent": 31}, {"shell": "p", "lies": "in the gap", "spin": "minority", "mean_eV": 2.04, "range_eV": [1.67, 2.35], "filled_percent": 65, "on_the_dopant_percent": 31}], "energies_looked_at_eV": [-1.0, 5.9]}}, "run_times": ["PBEsol relaxation of a doped cell in VASP, 6 runs (64 atoms): 182 to 430 s each on 8 vCPUs (AMD EPYC, Intel Xeon).", "r²SCAN relaxation of a doped cell in VASP (64 atoms): 448 s on 16 vCPUs (Intel Xeon).", "r²SCAN relaxation of a doped cell in VASP (64 atoms): 1,383 s on 32 vCPUs (Intel Xeon).", "r²SCAN stress of the doped cell in VASP (64 atoms): 506 s on 16 vCPUs (Intel Xeon).", "r²SCAN stress of the undoped cell in VASP (64 atoms): 583 s on 8 vCPUs (AMD EPYC).", "r²SCAN bands of the doped cell in VASP (64 atoms): 488 s on 32 vCPUs (AMD EPYC).", "r²SCAN bands of the undoped cell in VASP (64 atoms): 522 s on 16 vCPUs (AMD EPYC).", "TASK bands of the doped cell in VASP (64 atoms): 554 s on 32 vCPUs (Intel Xeon).", "TASK bands of the undoped cell in VASP (64 atoms): 516 s on 16 vCPUs (AMD EPYC).", "LAK bands of the doped cell in VASP (64 atoms): 512 s on 32 vCPUs (AMD EPYC).", "LAK bands of the undoped cell in VASP (64 atoms): 555 s on 16 vCPUs (AMD EPYC).", "HSE06 bands of the doped cell in VASP (64 atoms): 3,111 s on 32 vCPUs (AMD EPYC).", "HSE06 bands of the undoped cell in VASP (64 atoms): 884 s on 32 vCPUs (AMD EPYC)."]}